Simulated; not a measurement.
{"property": "XPS core-level shifts at a defect", "host": "monoclinic HfO₂", "formula": "HfO2", "space_group": "P2_1/c", "defect": "Si on a site of Hf next to an interstitial H", "symbol": "Si_Hf–H_i(+1)", "charge": 1, "series": ["Core-level shifts of Si in monoclinic HfO₂", "Core-level shifts of the host's atoms around a guest on a site of Hf next to an interstitial H in monoclinic HfO₂"], "method": "Every value is calculated by DFT, and not measured, in the plane-wave PAW program VASP 6.6.1. The cell has 144 sites, on a lattice from r²SCAN in our DFT code, with one mean-value k-point, a cutoff of 410 eV and the PAW files H, Hf_sv_GW, O and Si_GW. The start is the lowest state of this charge in an earlier search of many sites, shapes and spins, in r²SCAN and HSE06. Its relaxation is in the meta-GGA r²SCAN, as a closed shell. That state's bonds, charges and core levels are used to choose at most three atoms, within 5.5 Å of the defect. On that structure, r²SCAN, the screened hybrid HSE06 and the GGA PBEsol give each one's binding energy as the difference of two total energies (ΔSCF), without and with a whole core hole. Its electron leaves the cell, the valence electrons relax, and the atoms and the other core electrons are held. The hole has no spin, and there is no spin–orbit coupling. Such an energy holds a constant of the PAW file, so only its shift is given, from a reference in the same supercell. Our own code aligns each cell with the perfect one by its far atoms' core levels, and takes out the potential of a charged defect's images, as Kumagai and Oba's point charges (Phys. Rev. B 89, 195205) in the crystal's calculated static permittivity. Bader charges are from critic2, with the smooth valence density summed in the whole density's basins, so they can differ from all-electron ones. The warm-ups start from neutral atoms' density, which in a charged cell draws a harmless warning from VASP's mixer (BRMIX).", "definitions": "A positive shift is to a higher binding energy. It's that between two peaks of one sample, with one Fermi level, in the limit of few defects. A defect that moves the Fermi level also moves all the peaks together, which isn't counted. A charged defect's own potential is counted, with no screening by free carriers or by a nearby defect of the other sign. The initial-state part is from the Kohn–Sham core level in the ground state, and the screening part is the rest, which is negative where the electrons screen the hole better than at the reference. The final state is the one that an SCF with a closed shell reached, and there are no satellites, widths or intensities. Few atoms lie beside a dilute defect, so a shift doesn't show that its peak could be seen. A small v is a vacancy.", "lab_check": "This method missed its lab check, whose mark was a mean miss of 25%. On 36 shifts of a host's atom with one or two known bonds changed, r²SCAN's mean miss was 0.63 eV, or 56% of the measured shifts' mean size (59% in HSE06 and 52% in PBEsol). Of the 34 that were measured at 0.3 eV or more, it gave 33 the right sign and 1 almost no shift, but it gave the smaller shift of Si–H in silicon the wrong sign. All are lines of O, C, Si, Ge or As, so no metal's line was checked, and none was measured at a lone defect in a bulk crystal. They are of the same bond at a surface, at an interface or in a film, where its strain, screening and charge differ. Our shift was too large in 13 of the 14 where our defect was charged (mostly O–H), and too small in 15 of the 22 where it was neutral. On 6 shifts between two forms of a guest, mostly in heavily doped or implanted samples, r²SCAN's mean miss was 2.55 eV (89%), with every sign right. Most of that miss is from two shifts in SiO₂ between forms of opposite charge, which it made about 2.5 times too large.", "known_error": "In our tests in r²SCAN, a cell about twice as large moved 35 shifts at 16 charged defects by a mean 0.02 eV (1.5% of their mean size) and at most 0.08, and 12 shifts at 6 neutral ones by a mean 0.04 eV (6%) and at most 0.15, at a deep defect in silicon. A cutoff of 600 eV with harder PAW files for the light elements moved 20 shifts by a mean 0.01 eV (0.7%). Like atoms' core levels in the perfect cells differ by up to 0.04 eV, and mostly by under 0.01, so a shift of under 0.1 eV means little. Searching 61 defects again, with three times the random moves, found a lower state at 7 of their 183 stable charges (4%).", "notes": ["H has no core level.", "In our tests on a few gas molecules, the frozen core of this PAW file for Si made Si 2p shifts about 10% larger than all-electron ΔSCF's in PySCF with bonds to F or Cl, and about 20% with bonds to O.", "In our tests on a few gas molecules, this PAW file for Hf, with its frozen core, made Hf 4f shifts from the HfO₂ molecule's line about 0.3 eV (19%) larger than all-electron ΔSCF's in PySCF."], "lines": [{"line": "Si 2p", "atom": "Si2", "which": "the defect's own Si", "neighbours_in_r²SCAN": "4 O at 1.63 to 1.69 Å", "Bader_charge_in_r²SCAN_e": 3.15, "against": "the line of Si_Hf(0) in the same crystal", "shift_eV": {"r²SCAN": 0.01, "HSE06": 0.0, "PBEsol": 0.01}, "agreement_between_methods": "The three methods agree that it's within 0.1 eV of zero. They span 0.01 eV.", "parts_in_r²SCAN_eV": {"initial_state": -0.06, "screening": 0.07}, "alignment_and_images_included_in_r²SCAN_eV": 0.2, "reference_sites_in_r²SCAN": [{"neighbours": "4 O at 1.64 to 1.73 Å", "Bader_charge_e": 3.15}]}, {"line": "O 1s", "atom": "O3", "which": "an O that is bonded to H, and is on or near a site of its own, 1.0 Å from the nearest part of the defect", "neighbours_in_r²SCAN": "1 H at 0.99 Å, 3 Hf at 2.18 to 2.31 Å and 1 O at 2.69 Å", "Bader_charge_in_r²SCAN_e": -1.39, "against": "the line of O on the same kind of site in the perfect crystal", "shift_eV": {"r²SCAN": 1.52, "HSE06": 1.51, "PBEsol": 1.39}, "shift_from_the_mean_line_of_all_its_sites_eV": {"r²SCAN": 1.76, "HSE06": 1.77, "PBEsol": 1.62}, "agreement_between_methods": "The three methods agree on the sign. They span 0.13 eV, or 9% of their mean size.", "parts_in_r²SCAN_eV": {"initial_state": 0.91, "screening": 0.61}, "alignment_and_images_included_in_r²SCAN_eV": 0.13, "reference_sites_in_r²SCAN": [{"is_this_atom's": true, "share": 0.5, "neighbours": "4 Hf at 2.14 to 2.25 Å", "Bader_charge_e": -1.35, "shift_from_the_mean_eV": 0.24}, {"share": 0.5, "neighbours": "3 Hf at 2.04 to 2.14 Å", "Bader_charge_e": -1.29, "shift_from_the_mean_eV": -0.24}]}, {"line": "Hf 4f", "atom": "Hf17", "which": "of the Hf at and around the defect, the one with the largest initial-state shift, which is on or near a site of its own, 3.1 Å from the nearest part of the defect", "neighbours_in_r²SCAN": "7 O at 2.02 to 2.47 Å", "Bader_charge_in_r²SCAN_e": 2.66, "against": "the line of Hf in the perfect crystal", "shift_eV": {"r²SCAN": 0.63, "HSE06": 0.66, "PBEsol": 0.6}, "agreement_between_methods": "The three methods agree on the sign. They span 0.06 eV, or 10% of their mean size.", "parts_in_r²SCAN_eV": {"initial_state": 0.63, "screening": 0.0}, "alignment_and_images_included_in_r²SCAN_eV": 0.13, "reference_sites_in_r²SCAN": [{"neighbours": "7 O at 2.04 to 2.25 Å", "Bader_charge_e": 2.65}]}], "structure_in_r²SCAN": {"shape": "One H lies between the sites, with 1 O at 0.99 Å. One Si lies 0.84 Å from a 7-fold site of Hf, with 4 O at 1.63 to 1.69 Å. Those two atoms are 2.26 Å apart.", "largest_force_eV_per_Å": 0.03, "triplet_above_the_closed_shell_at_this_structure_and_k_point_eV": 4.71, "nearest_and_most_shifted_atoms": {"columns": "atom, x, y and z (Å from the defect's middle), Bader charge (e), and initial-state shift (eV; Hf 4f, O 1s and Si 2p) from its own site in the perfect crystal, or for one of the defect's own atoms from its reference", "rows": ["H1 -0.169 -0.917 -0.637 +0.68 –", "Si2 0.169 0.918 0.637 +3.15 -0.06", "O3 -0.919 -1.154 -1.237 -1.39 +0.91", "O4 0.797 1.948 -0.454 -1.49 +0.84", "O5 0.684 1.300 2.149 -1.47 +0.90", "O6 1.050 -0.473 0.466 -1.51 +0.83", "O7 -1.428 1.363 0.991 -1.51 +0.79", "O8 -1.499 -1.318 1.456 -1.29 -0.35", "O9 1.820 -1.525 -2.124 -1.29 +0.25", "O10 0.862 -3.257 -0.532 -1.29 +0.28", "Hf11 0.132 -2.674 -2.488 +2.64 +0.13", "Hf12 -2.514 -2.217 -0.202 +2.66 +0.05", "O13 -1.510 1.541 -1.638 -1.30 -0.43", "Hf14 2.229 -0.058 2.433 +2.63 +0.34", "Hf15 -0.734 2.647 2.883 +2.65 +0.26", "Hf16 -2.076 -0.009 -2.870 +2.66 +0.08", "Hf17 2.588 -2.238 -0.310 +2.66 +0.63", "O18 3.581 -1.171 1.319 -1.35 +0.58"]}, "references": {"Si_Hf(0)": "One Si lies 0.52 Å from a 7-fold site of Hf, with 4 O at 1.64 to 1.73 Å."}, "primitive_cell_Å": ["5.1136 0.0000 -0.0068", "0.0000 5.1816 0.0000", "-0.8647 0.0000 5.2237"], "supercell_matrix": [[-1, 2, -1], [1, 2, 1], [2, -1, -1]], "nearest_image_Å": 12.4}, "run_times": ["r²SCAN relaxation in VASP, with core levels and a triplet's single point, 2 runs (144 to 145 atoms): 533 to 1,061 s each on 16 vCPUs (AMD EPYC, Intel Xeon).", "r²SCAN relaxation of the perfect cell in VASP, with core levels and Bader charges (144 atoms): 341 s on 16 vCPUs (AMD EPYC).", "r²SCAN single point in VASP, and its Bader charges in critic2, 3 runs (144 to 145 atoms): 196 to 278 s each on 16 vCPUs (AMD EPYC, Intel Xeon).", "r²SCAN single points without a core hole and with each, in VASP, from a semilocal warm-up, 4 runs (144 to 145 atoms): 379 to 1,126 s each on 16 vCPUs (AMD EPYC).", "HSE06 single point without a core hole, in VASP, from a semilocal warm-up, 3 runs (144 to 145 atoms): 1,058 to 2,164 s each on 16 vCPUs (AMD EPYC, Intel Xeon).", "HSE06 single point with a core hole, in VASP, from a semilocal warm-up, 7 runs (144 to 145 atoms): 1,076 to 2,407 s each on 16 vCPUs (AMD EPYC, Intel Xeon).", "PBEsol single points without a core hole and with each, in VASP, from a semilocal warm-up, 4 runs (144 to 145 atoms): 199 to 549 s each on 16 vCPUs (AMD EPYC, Intel Xeon).", "PBEsol single point without a core hole, in VASP, from a semilocal warm-up (144 atoms): 222 s on 16 vCPUs (AMD EPYC)."]}